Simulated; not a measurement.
{"formula": "Li8Zn2Ge3", "space_group": "R-3c", "property": "band gap", "method": {"name": "HSE06, without phonons or spin–orbit coupling", "program": "dft", "known_error": "In our tests HSE06 closed several narrow gaps, of up to 0.3 eV, and an optical one of 0.75 eV. A zero can also be false where the real crystal has a lower symmetry."}, "notes": ["The remaining notes are on the crystal's structure and ground state.", "A measured crystal that otherwise matches it is reported with a distortion to a lower symmetry, which the calculated one lacks."], "structure": {"cell": {"a": 7.485, "c": 24.273}, "sites": [["Li", "12c", 0, 0, 0.1998], ["Li", "36f", 0.0041, 0.3547, 0.1959], ["Zn", "12c", 0, 0, 0.082], ["Ge", "18e", 0.6741, 0, 0.25]], "relaxed_in": "r²SCAN", "starting_structure": "a measured one from the Crystallography Open Database"}, "values": {"band_gap_eV": 0.0}, "ground_state": {"method": "r²SCAN", "program": "dft", "energy_above_hull_meV_per_atom": 0, "band_gap_eV": 0.0, "magnetic_order": "none"}, "notes_on_the_results": {"notes": ["The remaining notes are on the crystal's structure and ground state.", "The crystal's relaxation began in space group R3c with 26 atoms in the primitive cell, and ended within 0.03 Å of the higher symmetry of space group R-3c."]}, "run_times": {"this_property": ["HSE06 single point with band energies (26 atoms, 50 k-points, bands at 4 k-points): 4.2 min on 16 vCPUs (AMD EPYC)."]}}